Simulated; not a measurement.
{"formula": "PrBO3", "space_group": "Pnma", "property": "point defect", "of": {"defect": "Ge on B's site"}, "method": {"name": "HSE06 supercell at one k-point, with the atoms held where r²SCAN left them after a search in PBEsol, and corrected for its size", "program": "VASP 6.6.1, with our DFT code for the band gap and the permittivities, and pydefect 0.10.1 for the correction"}, "notes": ["Charges from +1 to −3 were calculated, in a supercell of 80 atoms whose images lie 10.1 Å apart. There, at one mean-value k-point, away from Γ, VASP relaxed 21 defect structures with PBEsol, and then, with r²SCAN, the best at each charge that the defect held. A relaxation stops, often at its first step in the second functional, once it is predicted to gain under 4 meV more in the first or 8 meV in the second, and that gain is counted. One that runs out of steps may have up to 50 meV left. The size correction (after Kumagai and Oba) uses a static permittivity of 11.2 to 14.6 by axis.", "Only the nearest neighbours are listed, so longer bonds may be left out.", "The remaining notes are on the crystal's structure and ground state.", "Pr is calculated as trivalent, with its 4f electrons held in the core, so their moment and levels are left out. Its PAW file is pslibrary's, regenerated with an added f projector that was set by agreement with VASP.", "Pr's filled 4f level can really lie above the anions' bands, and narrow the gap greatly.", "The gap in r²SCAN is usually too narrow, unless a real 4f level lies inside it."], "caution": "Some of these results are doubtful; see the notes after them.", "values": {"host_band_gap_eV": 6.34, "stable_charges": null, "transition_levels": [{"charges": "+1/-1", "above_valence_band_eV": 3.53, "below_conduction_band_eV": 2.81}, {"charges": "-1/-3", "above_valence_band_eV": null, "below_conduction_band_eV": null}]}, "structure": {"cell": {"a": 5.799, "b": 5.074, "c": 8.178}, "sites": [["Pr", "4c", 0.2428, 0.25, 0.0846], ["B", "4c", 0.0837, 0.25, 0.7384], ["O", "4c", 0.0992, 0.25, 0.5717], ["O", "8d", 0.0878, 0.0167, 0.8234]], "relaxed_in": "r²SCAN", "starting_structure": "a calculated one from the Materials Project"}, "ground_state": {"method": "r²SCAN", "program": "our DFT code", "energy_above_hull_meV_per_atom": 0, "magnetic_order_without_4f_moments": "none"}, "notes_on_the_results": {"notes": ["VASP then ran HSE06 on five of the defect's structures and on the perfect cell, with the atoms held. Those are the states that were stable in r²SCAN or might become so, and the hybrid hasn't tested any other charge. The valence-band top is the perfect cell's highest level, moved by r²SCAN's step from its k-point to the true top, and the gap of 6.3 eV is HSE06's by our DFT code. The 4f electrons of Pr are held in the core, so any band edge, level or trapping that they would bring is left out.", "The study in r²SCAN has these doubts. At a charge of −3, but for the move of the conduction-band bottom to HSE06's, electrons are bound hardly more deeply than in the perfect crystal, if at all, and may lie on the host. So that charge isn't counted. Whether a charge more negative than −1 is stable isn't known, since that turns on an energy that this method can't give. The hybrid ran only on its structures, so a level beside a charge of −3 isn't settled here either.", "As the Fermi level rises through the gap, the defect's charge seems to go from +1 to −1, then −3. (+1/−1) lies 3.53 eV above the valence-band top and 2.81 eV below the conduction-band bottom. It takes more than one electron at once (negative U), and there the charge 0 lies 0.20 eV higher. (−1/−3) isn't settled, and came out 5.58 eV above the valence-band top and 0.76 eV below the conduction-band bottom. It takes more than one electron at once (negative U), and there the charge −2 lies 0.30 eV higher.", "Counting from the valence-band top, the study from r²SCAN's energies, in the same gap, has (+1/−1) at 3.43 eV; (−1/−3) at 5.80 eV. Not all of that study's levels are settled.", "At a charge of +1, it has 4 O at 1.73 to 1.88 Å, where B had 3 O at 1.37 Å, and lies 0.4 Å off the site, and one O atom has moved 0.9 Å towards the defect's site. At a charge of −1, it has 3 O at 1.81 Å, where B had 3 O at 1.37 Å, and lies 0.5 Å off the site. At a charge of −3, it has 2 O at 1.86 Å, where B had 3 O at 1.37 Å (of which 1 O is now 2.57 Å away), and lies 0.4 Å off the site, and one O atom has moved 1.4 Å away from the defect's site.", "HSE06 often makes so wide a gap too narrow, by a few tenths of an eV or, in the widest, by over 2 eV, so levels may lie further from one edge or both than is given, and one just inside the true gap may be missed.", "The remaining notes are on the crystal's structure and ground state.", "Only estimates put some other structures of this formula higher, so one may still be lower. They rest on stored DFT results in VASP's r²SCAN, shifted by a fit to the scale of our DFT code's r²SCAN. Only the shift depends on structures that a learned potential relaxed."], "on_the_method": {"known_error": "Twenty donors' levels were 0.13 eV from measured ones on average, but the eight deeper than 0.1 eV were 0.3 off and the worst 1.2."}}, "run_times": {"this_property": ["Our DFT code, r²SCAN single point (20 atoms, 36 k-points): 9 s on 4 vCPUs (AMD EPYC).", "Our DFT code, HSE06 single point with band energies (20 atoms, 24 k-points, bands at 1 k-point): 40 s on 16 vCPUs (AMD EPYC).", "Our DFT code, r²SCAN single point with band energies (20 atoms, 90 k-points, bands at 4 k-points): 12 s on 4 vCPUs (AMD EPYC).", "Our DFT code, r²SCAN DFPT Γ-point phonons, permittivity and Born charges with their ground state (20 atoms, 36 k-points, 144-point k-mesh for the field's response in a reduced basis): 3.3 min on 16 vCPUs (AMD EPYC).", "pydefect, finite-size charge corrections, 28 runs: 2 to 3 s each on 4 vCPUs, summing to 69 s.", "Its runs, timed or not, include those on the perfect crystal, and the semilocal search for the defect's structures."]}}